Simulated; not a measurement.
{"formula": "Na3Tl2NiO6", "space_group": "C2/m", "property": "electric field gradients and quadrupole couplings", "method": {"name": "r²SCAN+U (U = 2.4 eV on Ni)", "program": "our DFT code", "known_error": "In our tests on 74 crystals, none a known magnet or with a U, 83 quadrupole couplings lay typically 10% from the measured ones, but small ones can be far off, and in four salts with nearly degenerate d orbitals Fe's Mössbauer splittings were mostly 1.6 to 3 times too large."}, "notes": ["The gradients are for atoms at rest. Vzz is the tensor's principal value of largest size. A coupling is the size of eQVzz/h, for the isotope's tabulated quadrupole moment Q (Stone, IAEA, INDC(NDS)-0833, 2021). A site's number counts its element's sites in the structure's order.", "Spin–orbit coupling is left out, which can move the gradients at and beside Tl. In our tests it moved some heavy elements' by next to nothing, and Bi's in Bi₂Se₃ by over half.", "The gradient at Ni is less sure than the known error says. In our repeats of gradients over 0.3 × 10²¹ V/m² that passed our other checks, our DFT code's and VASP's sizes differed by over a quarter at 17 of 48 sites of Ni and 12 of 44 of Ir, against 4% of all others.", "We haven't compared a gradient at Tl with measurement, so the known error doesn't cover it.", "The gradients are those of the magnetic state, whose order, uneven filling of the orbitals or slight distortion can give a site a gradient or an asymmetry that the structure's symmetry forbids. Where it makes a site's atoms differ, the largest is given. An NQR line leaves out the hyperfine field of that order, which would split it.", "The remaining notes are on the crystal's structure and ground state.", "In our tests on oxides, the gap in r²SCAN with a U missed measured ones by 0.5 eV on average, and was about as often too wide as too narrow.", "r²SCAN+U can choose the wrong magnetic order, or give one to a crystal that really has none."], "caution": "Some of these results are doubtful; see the notes after them.", "structure": {"cell": {"a": 5.571, "b": 9.819, "c": 5.68, "beta": 108.54}, "sites": [["Na", "2a", 0, 0, 0], ["Na", "4g", 0, 0.3373, 0], ["Tl", "4h", 0, 0.1689, 0.5], ["Ni", "2d", 0, 0.5, 0.5], ["O", "4i", 0.2837, 0, 0.7007], ["O", "8j", 0.2291, 0.3477, 0.7196]], "relaxed_in": "r²SCAN+U (U = 2.4 eV on Ni)", "starting_structure": "a calculated one from the Alexandria database"}, "values": {"sites": {"Na1": {"Vzz_1e21_V_per_m2": 1.98, "asymmetry": 0.6, "Vzz_axis": "at 89° to its shortest bond (to O)", "isotope": "23Na", "quadrupole_coupling_size_MHz": 4.98, "highest_NQR_line_MHz": 2.63}, "Na2": {"Vzz_1e21_V_per_m2": -1.03, "asymmetry": 0.3, "Vzz_axis": "at 18° to its shortest bond (to O)", "isotope": "23Na", "quadrupole_coupling_size_MHz": 2.59, "highest_NQR_line_MHz": 1.31}, "Tl": {"Vzz_1e21_V_per_m2": 13.6, "asymmetry": 0.81}, "Ni": {"Vzz_1e21_V_per_m2": 5.03, "asymmetry": 0.03, "isotope": "61Ni", "quadrupole_coupling_size_MHz": 19.7, "highest_NQR_line_MHz": 9.86}, "O1": {"Vzz_1e21_V_per_m2": 7.86, "asymmetry": 0.38, "isotope": "17O", "quadrupole_coupling_size_MHz": 4.87, "highest_NQR_line_MHz": 1.42}, "O2": {"Vzz_1e21_V_per_m2": -3.1, "asymmetry": 0.61, "isotope": "17O", "quadrupole_coupling_size_MHz": 1.92, "highest_NQR_line_MHz": 0.542}}}, "ground_state": {"method": "r²SCAN+U", "program": "our DFT code", "energy_above_hull_meV_per_atom": 51, "magnetic_order": "antiferromagnetic"}, "notes_on_the_results": {"notes": ["Where the asymmetry is near 1, Vzz's sign and axis say little.", "The remaining notes are on the crystal's structure and ground state.", "The electrons with a U may settle in several states, and this is the lowest that a search found in this cell."]}, "run_times": {"this_property": ["Our DFT code, r²SCAN+U single point with electric field gradients (24 atoms, 144 k-points, spin-polarised): 1.8 min on 16 vCPUs (Intel Xeon)."]}}